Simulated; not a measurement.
{"formula": "PtCr2O6", "space_group": "Pnnm", "property": "Bader charges", "method": {"name": "r²SCAN+U (U = 1 eV on Cr), with Bader's analysis of the density", "program": "our DFT code", "known_error": "In our tests on over 100 crystals, our DFT code's and VASP's mean charges of an element differed by 0.01 e in the median, and by about 0.3 e at most, in perchlorates, where our DFT code's match a calculation with all the electrons."}, "notes": ["A Bader charge is not an oxidation state: in a salt it's usually smaller, and in an alloy it also counts how the atoms share the space.", "Our own script averages the atoms' charges, and gives any maximum of the density on a bond between two like atoms of a non-metal or metalloid to those atoms.", "Electrons between the atoms, as in an electride, count as an atom's unless the density has a maximum there.", "The values leave out spin–orbit coupling.", "The remaining notes are on the crystal's structure and ground state.", "r²SCAN+U can choose the wrong magnetic order, or give one to a crystal that really has none."], "caution": "The crystal's structure or ground state is in some doubt; see the notes after the results.", "structure": {"cell": {"a": 4.461, "b": 5.151, "c": 8.176}, "sites": [["Pt", "2a", 0, 0, 0], ["Cr", "4f", 0, 0.5, 0.1859], ["O", "4g", 0.2011, 0.3438, 0], ["O", "8h", 0.2366, 0.8254, 0.1724]], "relaxed_in": "r²SCAN+U (U = 1 eV on Cr)", "starting_structure": "a calculated one from the Alexandria database"}, "values": {"mean_charges_e": {"Pt": 1.74, "Cr": 2.05, "O": -0.97}, "mean_basin_volumes_Å3": {"Pt": 12.1, "Cr": 7.1, "O": 11.3}}, "ground_state": {"method": "r²SCAN+U", "program": "our DFT code", "energy_above_hull_meV_per_atom": 63, "magnetic_order": "ferromagnetic"}, "notes_on_the_results": {"notes": ["The remaining notes are on the crystal's structure and ground state.", "The gap depends on the magnetic order: on the k-points of the final runs in r²SCAN+U, an order with opposed spins at +18.1 meV per Cr has a gap of about 0.6 eV, where the given order has none.", "The crystal comes out as a metal with its U, which suits insulators: a U favours moments, and an order of charges or orbitals that would open a gap can be missed."]}, "run_times": {"this_property": ["Our DFT code, r²SCAN+U single point with Bader charges (18 atoms, 512 k-points, spin-polarised): 63 s on 16 vCPUs (AMD EPYC)."]}}